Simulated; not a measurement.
{"formula": "Ca2Pd3Ge", "space_group": "R-3m", "property": "Raman spectrum", "method": {"name": "harmonic modes at Γ, from force constants by perturbation theory in r²SCAN", "program": "The DFT code, with our own scripts for the modes and their symmetries", "known_error": "In our tests on 8 metals, half of 23 measured Raman lines were met within 2.1%, but three were 13 to 15% off."}, "notes": ["The lines' areas aren't calculated.", "The k-points can move a metal's low modes far: in our tests a denser mesh raised one by half in one metal, and made a large imaginary one real in another."], "caution": "Some of these results are doubtful; see the notes after them.", "values": {"lines_allowed_by_symmetry": 2, "strongest_line_cm-1": null, "strongest_line_percent_of_area": null, "strongest_line_efficiency_1e-9_per_cm_per_sr": null, "total_efficiency_1e-9_per_cm_per_sr": null, "lines": [{"frequency_cm-1": 198, "symmetry": "Eg", "kinetic_energy_and_motion": "Ca 100%"}, {"frequency_cm-1": 220, "symmetry": "A1g", "kinetic_energy_and_motion": "Ca 100%"}], "optical_modes_by_where_symmetry_allows_them": {"Raman": "A1g + Eg", "infrared": "3A2u + 4Eu", "neither Raman nor infrared": "A1u"}}, "structure": {"cell": {"a": 5.614, "c": 12.318}, "sites": [["Ca", "6c", 0, 0, 0.3716], ["Pd", "9d", 0.5, 0, 0.5], ["Ge", "3a", 0, 0, 0]], "relaxed_in": "r²SCAN", "starting_structure": "a calculated one from the Materials Project"}, "ground_state": {"method": "r²SCAN", "program": "dft", "energy_above_hull_meV_per_atom": 0, "magnetic_order": "none"}, "notes_on_the_results": {"notes": ["In r²SCAN the crystal has no gap, so any laser would be in resonance.", "A separate calculation of its harmonic spectrum, by frozen waves, found no imaginary mode at its own wavevectors."]}, "run_times": {"this_property": ["r²SCAN DFPT Γ-point phonons with their ground state (6 atoms, 784 k-points): 5.9 min on 16 vCPUs (AMD EPYC)."]}}